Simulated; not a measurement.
{"formula": "C12H8O4", "space_group": "C2/c", "property": "band gap", "method": {"name": "HSE06, without phonons or spin–orbit coupling, but for the values that name the coupling", "program": "dft", "known_error": ""}, "notes": ["HSE06's band edges were sought on its k-mesh, at points where the ground state's bands lie at or near their edges, and where its own levels pointed to a narrower gap. So a place that symmetry doesn't fix is usually taken from those bands, and is only rough.", "Coordinates of k are in the reciprocal axes of the conventional cell."], "structure": {"cell": {"a": 4.95, "b": 18.853, "c": 9.367, "beta": 96.34}, "sites": [["C", "8f", 0.0979, 0.1096, 0.1995], ["C", "8f", 0.1024, 0.0197, 0.7021], ["C", "8f", 0.1036, 0.148, 0.7042], ["C", "8f", 0.1721, 0.1746, 0.1241], ["C", "8f", 0.1955, 0.046, 0.1545], ["C", "8f", 0.2027, 0.0851, 0.6569], ["H", "8f", 0.0628, 0.2869, 0.9887], ["H", "8f", 0.1405, 0.4147, 0.4153], ["H", "8f", 0.1861, 0.1978, 0.6711], ["H", "8f", 0.1584, 0.4538, 0.9235], ["O", "8f", 0.0148, 0.2247, 0.1001], ["O", "8f", 0.0873, 0.3284, 0.9231]], "relaxed_in": "r²SCAN+rVV10", "starting_structure": "a measured one from the Crystallography Open Database"}, "values": {"band_gap_eV": 2.98, "gap_type": "indirect", "valence_top_at": "zone-boundary point k = (0.5, 0.5, 0)", "conduction_bottom_at": "zone-boundary point k = (0, 1, 0)", "least_direct_gap_eV": 3.11, "least_direct_gap_at": "near k = (0.49, 0.45, −0.11)", "band_gap_with_spin_orbit_eV": 2.98}, "ground_state": {"method": "r²SCAN+rVV10", "program": "dft", "energy_above_hull_meV_per_atom": 182, "band_gap_eV": 2.37, "magnetic_order": "none"}, "notes_on_the_results": {"notes": ["Spin–orbit coupling doesn't change the gap in r²SCAN on this structure, and so is taken not to change HSE06's.", "The remaining notes are on the crystal's structure and ground state.", "Its volume ends 7% smaller than in the measured structure from which it began. The calculation leaves out thermal and zero-point expansion."]}, "run_times": {"this_property": ["HSE06 single point with band energies (48 atoms, 24 k-points, bands at 6 k-points): 34 s on 16 vCPUs (Intel Xeon).", "r²SCAN single point, 2 runs (48 atoms): 8 s (24 k-points) and 13 s (108 k-points) on 16 vCPUs (Intel Xeon).", "r²SCAN single point with band energies, 3 runs (48 atoms, 24 k-points): from 15 s (bands at 57 k-points) to 17 s (bands at 70 k-points) on 16 vCPUs (Intel Xeon), summing to 48 s.", "r²SCAN+SOC single point with band energies (48 atoms, 24 k-points, with a search for the band edges over many further k-points): 25 s on 16 vCPUs (Intel Xeon).", "Together these used 34 vCPU-minutes.", "Of these, the runs added for a study of the band edges with spin–orbit coupling (methods run: r²SCAN, r²SCAN+SOC) used 25 vCPU-minutes.", "A calculation may also rest on runs that weren't added for it."]}}